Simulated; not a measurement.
{"formula": "Ti3Rh4Sn", "space_group": "Pmma", "property": "Bader charges", "method": {"name": "r²SCAN, with Bader's analysis of the density", "program": "our DFT code", "known_error": "In our tests on over 100 crystals, our DFT code's and VASP's mean charges of an element differed by 0.01 e in the median, and by about 0.3 e at most, in perchlorates, where our DFT code's match a calculation with all the electrons."}, "notes": ["Sites are numbered by element in the order of the structure's list, and are given only where an element's atoms differ by 0.05 e or more.", "A Bader charge is not an oxidation state: in a salt it's usually smaller, and in an alloy it also counts how the atoms share the space.", "Our own script averages the atoms' charges, and gives any maximum of the density on a bond between two like atoms of a non-metal or metalloid to those atoms.", "Electrons between the atoms, as in an electride, count as an atom's unless the density has a maximum there.", "The values leave out spin–orbit coupling."], "caution": "The crystal's structure or ground state is in some doubt; see the notes after the results.", "values": {"mean_charges_e": {"Ti": 1.46, "Rh": -1.19, "Sn": 0.37}, "charges_of_unlike_sites_e": {"Ti1": 1.5, "Ti2": 1.46, "Ti3": 1.42}, "mean_basin_volumes_Å3": {"Ti": 9.7, "Rh": 19.1, "Sn": 16.4}}, "structure": {"cell": {"a": 8.998, "b": 5.863, "c": 4.617}, "sites": [["Ti", "2a", 0, 0, 0], ["Ti", "2e", 0.25, 0, 0.446], ["Ti", "2f", 0.25, 0.5, 0.4398], ["Rh", "4h", 0, 0.2401, 0.5], ["Rh", "4k", 0.25, 0.2437, 0.9166], ["Sn", "2b", 0, 0.5, 0]], "relaxed_in": "r²SCAN", "starting_structure": "a calculated one from the Alexandria database"}, "ground_state": {"method": "r²SCAN", "program": "our DFT code", "energy_above_hull_meV_per_atom": 45, "magnetic_order": "antiferromagnetic", "kind_of_order_is_decided_in_this_method": false}, "notes_on_the_results": {"notes": ["The remaining notes are on the crystal's structure and ground state.", "The magnetic order is undecided, since the lowest states are too close to rank with confidence. Only some starts reach its moments, and DFT often gives such a metal moments that the real one lacks, so this one's may not be real."]}, "run_times": {"this_property": ["Our DFT code, r²SCAN single point with Bader charges (32 atoms, 180 k-points, spin-polarised): 5.4 min on 16 vCPUs (Intel Xeon)."]}}